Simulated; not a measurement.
{"formula": "C28H22Cl2CuN6O2S2", "space_group": "P-1", "property": "band gap", "method": {"name": "HSE06, without phonons or spin–orbit coupling", "program": "dft", "known_error": "In our tests on nine magnetic oxides of copper, HSE06's gap was always wider than the measured one, by 1.4 eV on average."}, "notes": ["The least direct gap is taken within one spin.", "Excitations within a partly filled d shell can absorb light far below this gap.", "Coordinates of k are in the reciprocal axes of the conventional cell.", "The remaining notes are on the crystal's structure and ground state.", "r²SCAN binds monovalent Cu in halides too weakly against divalent Cu and the metal, by 0.3 to 0.5 eV for each Cu atom in our tests against measurement. So it makes the real CuCl, CuBr and CuI unstable, and halides with less Cu too stable.", "r²SCAN+rVV10 can choose the wrong magnetic order, or give one to a crystal that really has none."], "caution": "The crystal's structure or ground state is in some doubt; see the notes after the results.", "values": {"band_gap_eV": 3.32, "gap_type": "between opposite spins", "valence_top_at": "zone-boundary point k = (0, 0, 0.5)", "conduction_bottom_at": "zone-boundary point k = (0, 0.5, 0)", "least_direct_gap_eV": 3.34, "least_direct_gap_at": "zone-boundary point k = (0, 0, 0.5)", "sizes_of_the_largest_moments_within_atomic_spheres_μB": {"Cu": 0.67}}, "structure": {"cell": {"a": 8.006, "b": 8.361, "c": 10.792, "alpha": 77.99, "beta": 75.22, "gamma": 72.41}, "sites": [["Cu", "1a", 0, 0, 0], ["C", "2i", 0.006, 0.7211, 0.6986], ["C", "2i", 0.0621, 0.2607, 0.516], ["C", "2i", 0.0899, 0.7047, 0.8813], ["C", "2i", 0.0911, 0.1877, 0.4045], ["C", "2i", 0.1538, 0.1764, 0.6137], ["C", "2i", 0.2034, 0.6347, 0.0603], ["C", "2i", 0.2151, 0.0304, 0.3906], ["C", "2i", 0.2454, 0.651, 0.1743], ["C", "2i", 0.2756, 0.0193, 0.6], ["C", "2i", 0.3074, 0.9473, 0.4883], ["C", "2i", 0.3452, 0.5108, 0.2414], ["C", "2i", 0.3632, 0.344, 0.078], ["C", "2i", 0.3889, 0.5187, 0.3662], ["C", "2i", 0.4051, 0.3561, 0.1903], ["O", "2i", 0.0924, 0.5663, 0.6968], ["N", "2i", 0, 0.1963, 0.2054], ["N", "2i", 0.1055, 0.7578, 0.9849], ["N", "2i", 0.2625, 0.4824, 0.0159], ["H", "2i", 0.033, 0.6169, 0.4748], ["H", "2i", 0.1326, 0.2323, 0.7003], ["H", "2i", 0.1969, 0.7737, 0.2074], ["H", "2i", 0.2397, 0.978, 0.3018], ["H", "2i", 0.3457, 0.9563, 0.6775], ["H", "2i", 0.3384, 0.6463, 0.3919], ["H", "2i", 0.3291, 0.4337, 0.4445], ["H", "2i", 0.407, 0.8273, 0.4768], ["H", "2i", 0.4039, 0.228, 0.0355], ["H", "2i", 0.4664, 0.5226, 0.6398], ["H", "2i", 0.4848, 0.2438, 0.2391], ["S", "2i", 0.197, 0.4907, 0.8663], ["Cl", "2i", 0.2799, 0.0397, 0.9269]], "relaxed_in": "r²SCAN+rVV10", "starting_structure": "a measured one from the Crystallography Open Database"}, "ground_state": {"method": "r²SCAN+rVV10", "program": "dft", "energy_above_hull_meV_per_atom": 239, "band_gap_eV": 1.46, "magnetic_order": "ferromagnetic", "kind_of_order_is_decided_in_this_method": false}, "notes_on_the_results": {"notes": ["The valence top is in the majority spin, and the conduction bottom in the other.", "The remaining notes are on the crystal's structure and ground state.", "Its volume ends 6% smaller than in the measured structure from which it began. The calculation leaves out thermal and zero-point expansion.", "The magnetic order is undecided, since the lowest states are too close to rank with confidence. The spins lie 8.0 Å or more apart and hardly couple, so they would be paramagnetic at all but the lowest temperatures.", "The gap depends on the order: in r²SCAN+rVV10 and on the same k-points, another state, with opposed spins and no net moment, has a gap that is 0.07 eV wider."]}, "run_times": {"this_property": ["HSE06 single point with band energies (63 atoms, 12 k-points, bands at 8 k-points, spin-polarised): 59 s on 32 vCPUs (AMD EPYC)."]}}